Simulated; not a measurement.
{"formula": "C8H16CuF6N4O4", "space_group": "C2/c", "property": "magnetic ground state among collinear orders", "method": {"name": "r²SCAN+rVV10", "program": "dft", "known_error": "On insulators without a U in our tests, it told rightly whether a magnet has a net moment or is an antiferromagnet in 124 of 135, missed measured ordered moments by 0.4 μB on average, and gave an order to 9 of 22 that really have none. Its competing phases and elements may have used any of our builds. Put on one zero, their energies agreed within 0.13 meV per atom in nine of ten, but about one magnetic run in fifty ended in another state."}, "notes": ["The moments are spins alone, and a site's is that within a sphere whose radius is about 0.4 of its atom's shortest bond.", "A label such as N1 counts that element's sites, in the structure's order.", "Without a U, the gap in r²SCAN+rVV10 of a compound with moments on an open d shell can be several times too narrow."], "caution": "Some of these results are doubtful; see the notes after them.", "values": {"magnetic_order": "antiferromagnetic", "kind_of_order_is_decided_in_this_method": false, "net_moment_μB_per_formula_unit": 0.0, "site_moments_μB": {"N1": [0.03, -0.03], "N2": [0.03, -0.03], "Cu": [0.63, -0.63]}, "list_of_orders": [{"order": "spins opposed in all of the Cu–Cu pairs at 5.57 Å and half at 8.09 Å", "energy_meV_per_magnetic_atom": -0.2}, {"order": "spins opposed in all of the Cu–Cu pairs at 5.57 Å and none at 8.09 Å", "energy_meV_per_magnetic_atom": -0.2}, {"order": "the ground state's order (spins opposed in all of the Cu–Cu pairs at 5.57 Å and all at 8.09 Å)", "energy_meV_per_magnetic_atom": -0.2}, {"order": "spins opposed in half of the Cu–Cu pairs at 5.57 Å and half at 8.09 Å", "energy_meV_per_magnetic_atom": -0.1}, {"order": "parallel spins", "energy_meV_per_magnetic_atom": 0}]}, "structure": {"cell": {"a": 16.581, "b": 8.852, "c": 11.147, "beta": 125.73}, "sites": [["N", "8f", 0.06, 0.1592, 0.1555], ["N", "8f", 0.0844, 0.1676, 0.6415], ["H", "8f", 0.0216, 0.3391, 0.938], ["H", "8f", 0.0245, 0.3901, 0.1617], ["H", "8f", 0.0735, 0.2586, 0.4053], ["H", "8f", 0.0758, 0.1178, 0.2524], ["H", "8f", 0.0807, 0.1603, 0.7295], ["H", "8f", 0.0969, 0.4029, 0.6152], ["H", "8f", 0.1253, 0.189, 0.1713], ["H", "8f", 0.1582, 0.1639, 0.6861], ["Cu", "4a", 0, 0, 0], ["C", "8f", 0.0092, 0.288, 0.4044], ["C", "8f", 0.0425, 0.3117, 0.5618], ["C", "8f", 0.1945, 0.0986, 0.0237], ["C", "8f", 0.2206, 0.4976, 0.9581], ["O", "8f", 0.1093, 0.0583, 0.9172], ["O", "8f", 0.2202, 0.1956, 0.12], ["F", "8f", 0.131, 0.4315, 0.8763], ["F", "8f", 0.213, 0.3718, 0.3875], ["F", "8f", 0.2375, 0.4623, 0.5873]], "relaxed_in": "r²SCAN+rVV10", "starting_structure": "a measured one from the Crystallography Open Database"}, "ground_state": {"method": "r²SCAN+rVV10", "program": "dft", "energy_above_hull_meV_per_atom": 220}, "notes_on_the_results": {"notes": ["By their coarse meshes of k-points, the list's energies can be several meV off.", "The lowest orders that were compared lie within 1 meV per magnetic atom of each other, so in this method the crystal would order only below about 10 K, if at all, unless other pairs of spins couple more strongly.", "Its volume ends 8% smaller than in the measured structure from which it began. The calculation leaves out thermal and zero-point expansion.", "The magnetic order is undecided, since the lowest states are too close to rank with confidence. One of them has a net moment of 1.0 μB per formula unit, and the values are for another. Spins are opposed in all of the Cu–Cu pairs at 5.57 Å. The spins form alternating (001) layers, 4.5 Å apart.", "This is the lowest state found from eight collinear starts. The list's distances and energies, per Cu, are from rougher runs with fewer k-points, on the structure relaxed from parallel spins. With the full k-points, and relaxed only where that promised a gain, this state lies 0.2 meV per Cu below parallel spins. Relaxing this order promised next to no gain, so its structure is the one to which the parallel start relaxed. The gap depends on the order: in r²SCAN+rVV10 and on the same k-points, another state, with a net moment of 1.0 μB per formula unit, has a gap that is 0.06 eV narrower. The list leaves out further states, from 0.0 up."]}}